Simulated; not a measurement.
{"formula": "LiNpICl4", "space_group": "C2/m", "property": "relaxed structure and formation energy", "method": {"name": "r²SCAN+U (U = 1 eV on Np)", "program": "dft", "known_error": "On 18 oxides and halides of Np and Pu in our tests, each left out of the fit of its elements' energies, it missed measured formation enthalpies by 0.04 eV per atom on average, but, partly against estimated enthalpies, it put some halides 0.05 to 0.27 too low."}, "notes": ["A learned potential took the relaxation's first steps, and DFT finished it. No distortion of lower symmetry was looked for, except any that an order of spins or orbitals brings, so the crystal may be unstable against one.", "The values with spin–orbit coupling rest on a further run, with no atom moved and the spins started along c. All the others leave it out.", "The hull is built from a list of measured and predicted phases of these elements, in the same method. Most of those were relaxed by a learned potential and then loosely by DFT, which in a few left the potential's cell as it was.", "The energies of the metals with a U, and of O₂, F₂ and Cl₂, each have a shift that is fitted to measured formation enthalpies.", "In our tests on halides, partly against estimated enthalpies, the method favoured trivalent Np too much, by up to 0.25 eV per atom, which bears on the energy above the hull.", "A label such as Cl1 counts that element's sites, in the structure's order.", "The formation energy is relative to bcc Li, Np's fitted energy, solid I₂ and Cl₂'s fitted energy.", "Our list of phases has no other structure of this formula, so none was compared.", "The moments on neptunium are the spins alone, without the orbital moment, which opposes the spin and is usually as large or larger. The real moments on neptunium, and their order, may be quite different, or they may vanish.", "Neptunium has no stable isotope, so this crystal is radioactive.", "Its gap is called direct or indirect in the zone of the magnetic cell, which is twice as large as the crystal's primitive cell and folds its bands.", "The formation energy isn't corrected for spin–orbit coupling.", "In our tests on NpO₂ and PuO₂, the gap in r²SCAN+U was 0.9 to 1.4 eV too narrow (against the measured gaps in McCleskey et al., J. Appl. Phys. 113, 013515, 2013).", "r²SCAN+U can choose the wrong magnetic order, or give one to a crystal that really has none."], "caution": "Some of these results are doubtful; see the notes after them.", "structure": {"cell": {"a": 11.294, "b": 8.721, "c": 11.303, "beta": 116.12}, "sites": [["Li", "4i", 0.1904, 0, 0.3402], ["Np", "4i", 0.4469, 0, 0.7789], ["I", "4i", 0.3003, 0, 0.9545], ["Cl", "4i", 0.2277, 0, 0.5654], ["Cl", "4i", 0.3963, 0, 0.3302], ["Cl", "8j", 0.0524, 0.2041, 0.2124]], "relaxed_in": "r²SCAN+U (U = 1 eV on Np)", "before_relaxation": {"source": "a calculated one from the Alexandria database", "space_group": "C2/m", "cell": {"a": 11.741, "b": 8.811, "c": 11.473, "beta": 118.48}, "sites": [["Li", "4i", 0.1929, 0, 0.3308], ["Np", "4i", 0.4515, 0, 0.7802], ["I", "4i", 0.3045, 0, 0.9429], ["Cl", "4i", 0.2377, 0, 0.5591], ["Cl", "4i", 0.3923, 0, 0.3183], ["Cl", "8j", 0.0488, 0.2069, 0.2108]]}}, "values": {"formation_energy_eV_per_atom": -1.87, "energy_above_hull_meV_per_atom": 124, "band_gap_eV": 1.6, "gap_is_direct": true, "least_direct_gap_eV": 1.6, "density_g_per_cm3": 3.41, "volume_Å3_per_atom": 35.7, "magnetic_order": "antiferromagnetic", "kind_of_order_is_decided_in_this_method": false, "net_moment_μB_per_formula_unit": 0.0, "band_gap_with_spin_orbit_eV": 1.6, "dimensions_of_bonding": 3, "is_polar": false, "nearest_neighbours_Å": {"Li–Cl": 2.38, "Np–Cl": 2.57, "Np–I": 3.09}, "neighbours": {"Li": "4 Cl (1 at 2.38 and 3 at 2.39 Å) [LiCl₄ tetrahedron, angles 96 to 114°]", "Np": "4 Cl (1 at 2.57, 2 at 2.58 and 1 at 2.59 Å) and 2 I at 3.09 and 3.11 Å [NpCl₄I₂ octahedron, angles 84 to 98°]", "I": "2 Np at 3.09 and 3.11 Å (96° apart)", "Cl1": "1 Li at 2.39 Å and 1 Np at 2.59 Å", "Cl2": "1 Li at 2.38 Å and 1 Np at 2.57 Å", "Cl3": "1 Li at 2.39 Å and 1 Np at 2.58 Å"}, "lowest_mixture_of_other_formulas": [{"formula": "NpCl3", "space_group": "P6_3/m", "share_of_atoms": 0.571, "formation_energy_eV_per_atom": -2.461, "structure_is_from": "the Materials Project"}, {"formula": "LiCl", "space_group": "Fm-3m", "share_of_atoms": 0.286, "formation_energy_eV_per_atom": -2.059, "structure_is_from": "the Materials Project"}, {"formula": "I2", "share_of_atoms": 0.143}], "energy_above_that_mixture_meV_per_atom": 124}, "notes_on_the_results": {"notes": ["Through its 4 Cl, Li shares corners with 4 Np. Through its 2 I and 4 Cl, Np shares an edge with 1 Np, and corners with 4 Li.", "The magnetic order is undecided, since the lowest states are too close to rank with confidence.", "The gap depends on the order: in r²SCAN+U and on the same k-points, another state, with a net moment of 3.0 μB per formula unit, has a gap that is 0.06 eV narrower.", "Occupations of the f shells' natural orbitals, out of 1 for each spin, with U = 1 eV on Np: Np, majority 1.00 × 3, 0.17, 0.16, 0.14, 0.00 and minority 0.10, 0.09 × 2, 0.03 × 3, 0.00. These 5f orbitals are found without spin–orbit coupling, which would mix them, so the real states are combinations of them.", "The electrons with a U may settle in several states, and this is the lowest that a search found in this cell."]}, "run_times": {"relaxation_and_ground_state": ["The learned potential PET-OMat, first guess at the structure, which DFT may not use (14 atoms): 10 s on 4 vCPUs (AMD EPYC).", "r²SCAN+U single point, 7 runs (14 atoms, 24 k-points): from 39 s (light settings) to 2.4 min (spin-polarised) on 4 vCPUs (Intel Xeon), summing to 9.4 min.", "r²SCAN+U single point, 12 runs (28 atoms, spin-polarised, light settings): from 32 s to 70 s (both of those: 12 k-points) on 16 vCPUs (Intel Xeon), summing to 9.7 min.", "r²SCAN+U search for the lowest filling of the orbitals, 2 runs (spin-polarised, light settings): 65 s (28 atoms, 4 k-points) and 5.5 min (14 atoms, 9 k-points) on 4 vCPUs (Intel Xeon).", "r²SCAN+U relaxation, 4 runs (spin-polarised): from 2.1 min (14 atoms, 98 k-points, 2 steps) to 6.2 min (28 atoms, 60 k-points, 2 steps) on 16 vCPUs (Intel Xeon), summing to 15 min.", "r²SCAN+U single point with band energies, 3 runs (28 atoms, spin-polarised): from 83 s (8 k-points, bands at 12 k-points) to 4.8 min (60 k-points, bands at 37 k-points) on 16 vCPUs (Intel Xeon), summing to 8.6 min.", "r²SCAN+U+SOC single point with band energies (28 atoms, 8 k-points, bands at 12 k-points): 16 min on 16 vCPUs (Intel Xeon).", "Together these used 14 vCPU-hours."]}}